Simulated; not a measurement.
{"series": "A film of polar (Pca2₁) Hf₀.₅Zr₀.₅O₂ (111), at the polar bulk's lattice, between Rh(111) electrodes", "what_changes": "the film's thickness", "about": "These values are gathered from the members' own records, and the series may have further members that aren't given here. A pair of members is compared in the methods that have both. The methods disagree on it if two put it in opposite orders, each by more than any stated margin, and it's otherwise too close to tell if one is within that margin. Signs are counted likewise. A percentage is null where the mean size is within the margin. Agreement between methods doesn't show that they're right.", "quantities": [{"quantity": "the upward polarisation in the film's middle, as a share of the bulk's at the same strain, after relaxing from the upward state", "methods_and_checks": ["Each is a shorted, periodic stack at 0 K, relaxed in r²SCAN+rVV10 in VASP from one domain, with interfaces that the learned potential PET-MAD proposed. The other methods are single points on that structure. The electrodes are strained onto the film, by amounts and in cells that can differ between members. An alloy is one ordered arrangement. A stack with an electrode of pure Fe, Co or Ni has collinear spin, and any other has no spin, even if it's magnetic. The barriers' changes on switching also miss our mark. Eight are a mean of 0.7 eV (130%) from measured ones, which is worse than guessing no change. SrRuO₃'s screening length on BaTiO₃ is 2.1 and 3.4 times two measured ones. An electrode twice as thick moved two stacks' changes by 0.05 eV (14 and 10%). Faces of nearly the same energy can have very different barriers, and the search can miss a lower one. Between HfO₂, Hf₀.₅Zr₀.₅O₂ and ZrO₂ on one electrode, beyond the usual shift between those films, 30% of the barriers differed by over 0.25 eV (14% of their mean), and the worst by 2.5 eV, which can reverse the change on switching. So such a difference may come from the face that was found, and not from the film or electrode."], "members": [{"member": "4 cation planes", "note": "It has doubts on its thinness.", "r²SCAN+rVV10": 1.07}, {"member": "6 cation planes", "r²SCAN+rVV10": 1.05}, {"member": "8 cation planes", "r²SCAN+rVV10": 1.04}, {"member": "10 cation planes", "r²SCAN+rVV10": 1.03}]}, {"quantity": "the electron barrier at the top electrode, with the polarisation pointing towards it, with HSE06's band edges, in eV", "methods_and_checks": ["Each is a shorted, periodic stack at 0 K, relaxed in r²SCAN+rVV10 in VASP from one domain, with interfaces that the learned potential PET-MAD proposed. The other methods are single points on that structure. The electrodes are strained onto the film, by amounts and in cells that can differ between members. An alloy is one ordered arrangement. A stack with an electrode of pure Fe, Co or Ni has collinear spin, and any other has no spin, even if it's magnetic. A barrier is the distance from the Fermi level to the film's band edge, extrapolated to its outermost cations along the straight line of the electrostatic potential at its middle's atoms, whose slope is the field. In a polar (001) fluorite that line is fitted with a tail from each face, which falls to 31% a plane, so its field is the one that the middle would have without the faces' distortions. The values with HSE06's edges are r²SCAN+rVV10's, moved by HSE06's shift of the edge in the film's bulk, so for one bulk their changes are r²SCAN+rVV10's own. These ideal interfaces miss our marks against measured ones, which are rough, oxidised and full of defects. Our 52 barriers with HSE06's edges are a mean of 0.6 eV (28%) off, counting three that we couldn't calculate as wholly wrong, and their changes between electrodes 0.47 eV (94%), with 71% of signs right. In GaN the Fermi level always came out too near the valence band, by up to 1.2 eV. In our own tests, HSE06 in the whole stack differed from its edges alone by a mean of 0.15 eV, and by up to 0.7 (25%). An electrode twice as thick moved two stacks' barriers by up to 0.07 eV (3%), and Quantum ESPRESSO matched VASP's PBEsol barriers to a mean of 0.01 eV (under 1%). Faces of nearly the same energy can have very different barriers, and the search can miss a lower one. Between HfO₂, Hf₀.₅Zr₀.₅O₂ and ZrO₂ on one electrode, beyond the usual shift between those films, 30% of the barriers differed by over 0.25 eV (14% of their mean), and the worst by 2.5 eV, which can reverse the change on switching. So such a difference may come from the face that was found, and not from the film or electrode."], "members": [{"member": "6 cation planes", "HSE06's edges on r²SCAN+rVV10's line-up": 2.58}, {"member": "8 cation planes", "HSE06's edges on r²SCAN+rVV10's line-up": 2.6}, {"member": "10 cation planes", "HSE06's edges on r²SCAN+rVV10's line-up": 2.6}]}, {"quantity": "the electron barrier at the top electrode, with the polarisation pointing towards it, in eV", "methods_and_checks": ["Each is a shorted, periodic stack at 0 K, relaxed in r²SCAN+rVV10 in VASP from one domain, with interfaces that the learned potential PET-MAD proposed. The other methods are single points on that structure. The electrodes are strained onto the film, by amounts and in cells that can differ between members. An alloy is one ordered arrangement. A stack with an electrode of pure Fe, Co or Ni has collinear spin, and any other has no spin, even if it's magnetic. A barrier is the distance from the Fermi level to the film's band edge, extrapolated to its outermost cations along the straight line of the electrostatic potential at its middle's atoms, whose slope is the field. In a polar (001) fluorite that line is fitted with a tail from each face, which falls to 31% a plane, so its field is the one that the middle would have without the faces' distortions. These ideal interfaces miss our marks against measured ones, which are rough, oxidised and full of defects. Our 52 barriers with HSE06's edges are a mean of 0.6 eV (28%) off, counting three that we couldn't calculate as wholly wrong, and their changes between electrodes 0.47 eV (94%), with 71% of signs right. In GaN the Fermi level always came out too near the valence band, by up to 1.2 eV. In our own tests, HSE06 in the whole stack differed from its edges alone by a mean of 0.15 eV, and by up to 0.7 (25%). An electrode twice as thick moved two stacks' barriers by up to 0.07 eV (3%), and Quantum ESPRESSO matched VASP's PBEsol barriers to a mean of 0.01 eV (under 1%). Faces of nearly the same energy can have very different barriers, and the search can miss a lower one. Between HfO₂, Hf₀.₅Zr₀.₅O₂ and ZrO₂ on one electrode, beyond the usual shift between those films, 30% of the barriers differed by over 0.25 eV (14% of their mean), and the worst by 2.5 eV, which can reverse the change on switching. So such a difference may come from the face that was found, and not from the film or electrode."], "members": [{"member": "6 cation planes", "r²SCAN+rVV10": 2.16, "PBEsol": 1.88, "LDA": 1.82, "RPBE": 1.94, "TASK": 2.56}, {"member": "8 cation planes", "r²SCAN+rVV10": 2.18, "PBEsol": 1.89, "LDA": 1.84, "RPBE": 1.96, "TASK": 2.58}, {"member": "10 cation planes", "r²SCAN+rVV10": 2.18, "PBEsol": 1.89, "LDA": 1.84, "RPBE": 1.96, "TASK": 2.58}], "agreement": {"margin": 0.05, "all methods": {"on_each_member's_sign": {"agree": 3, "disagree": 0}, "on_each_pair's_order": {"agree": 0, "disagree": 0, "too_close_to_tell": 3}}, "PBEsol against r²SCAN+rVV10": {"on_each_member's_sign": {"agree": 3, "disagree": 0}, "on_each_pair's_order": {"agree": 0, "disagree": 0, "too_close_to_tell": 3}, "mean_difference": -0.287, "mean_absolute_difference_as_percent_of_the_mean_size": 13.2, "mean_absolute_difference_in_changes_between_members_as_percent_of_their_mean_size": null}, "LDA against r²SCAN+rVV10": {"on_each_member's_sign": {"agree": 3, "disagree": 0}, "on_each_pair's_order": {"agree": 0, "disagree": 0, "too_close_to_tell": 3}, "mean_difference": -0.34, "mean_absolute_difference_as_percent_of_the_mean_size": 15.6, "mean_absolute_difference_in_changes_between_members_as_percent_of_their_mean_size": null}, "RPBE against r²SCAN+rVV10": {"on_each_member's_sign": {"agree": 3, "disagree": 0}, "on_each_pair's_order": {"agree": 0, "disagree": 0, "too_close_to_tell": 3}, "mean_difference": -0.22, "mean_absolute_difference_as_percent_of_the_mean_size": 10.1, "mean_absolute_difference_in_changes_between_members_as_percent_of_their_mean_size": null}, "TASK against r²SCAN+rVV10": {"on_each_member's_sign": {"agree": 3, "disagree": 0}, "on_each_pair's_order": {"agree": 0, "disagree": 0, "too_close_to_tell": 3}, "mean_difference": 0.4, "mean_absolute_difference_as_percent_of_the_mean_size": 18.4, "mean_absolute_difference_in_changes_between_members_as_percent_of_their_mean_size": null}}}, {"quantity": "the electron barrier at the top electrode, with the polarisation pointing away from it, with HSE06's band edges, in eV", "methods_and_checks": ["Each is a shorted, periodic stack at 0 K, relaxed in r²SCAN+rVV10 in VASP from one domain, with interfaces that the learned potential PET-MAD proposed. The other methods are single points on that structure. The electrodes are strained onto the film, by amounts and in cells that can differ between members. An alloy is one ordered arrangement. A stack with an electrode of pure Fe, Co or Ni has collinear spin, and any other has no spin, even if it's magnetic. A barrier is the distance from the Fermi level to the film's band edge, extrapolated to its outermost cations along the straight line of the electrostatic potential at its middle's atoms, whose slope is the field. In a polar (001) fluorite that line is fitted with a tail from each face, which falls to 31% a plane, so its field is the one that the middle would have without the faces' distortions. The values with HSE06's edges are r²SCAN+rVV10's, moved by HSE06's shift of the edge in the film's bulk, so for one bulk their changes are r²SCAN+rVV10's own. These ideal interfaces miss our marks against measured ones, which are rough, oxidised and full of defects. Our 52 barriers with HSE06's edges are a mean of 0.6 eV (28%) off, counting three that we couldn't calculate as wholly wrong, and their changes between electrodes 0.47 eV (94%), with 71% of signs right. In GaN the Fermi level always came out too near the valence band, by up to 1.2 eV. In our own tests, HSE06 in the whole stack differed from its edges alone by a mean of 0.15 eV, and by up to 0.7 (25%). An electrode twice as thick moved two stacks' barriers by up to 0.07 eV (3%), and Quantum ESPRESSO matched VASP's PBEsol barriers to a mean of 0.01 eV (under 1%). Faces of nearly the same energy can have very different barriers, and the search can miss a lower one. Between HfO₂, Hf₀.₅Zr₀.₅O₂ and ZrO₂ on one electrode, beyond the usual shift between those films, 30% of the barriers differed by over 0.25 eV (14% of their mean), and the worst by 2.5 eV, which can reverse the change on switching. So such a difference may come from the face that was found, and not from the film or electrode."], "members": [{"member": "6 cation planes", "HSE06's edges on r²SCAN+rVV10's line-up": 2.48}, {"member": "8 cation planes", "HSE06's edges on r²SCAN+rVV10's line-up": 2.49}, {"member": "10 cation planes", "HSE06's edges on r²SCAN+rVV10's line-up": 2.5}]}, {"quantity": "the electron barrier at the top electrode, with the polarisation pointing away from it, in eV", "methods_and_checks": ["Each is a shorted, periodic stack at 0 K, relaxed in r²SCAN+rVV10 in VASP from one domain, with interfaces that the learned potential PET-MAD proposed. The other methods are single points on that structure. The electrodes are strained onto the film, by amounts and in cells that can differ between members. An alloy is one ordered arrangement. A stack with an electrode of pure Fe, Co or Ni has collinear spin, and any other has no spin, even if it's magnetic. A barrier is the distance from the Fermi level to the film's band edge, extrapolated to its outermost cations along the straight line of the electrostatic potential at its middle's atoms, whose slope is the field. In a polar (001) fluorite that line is fitted with a tail from each face, which falls to 31% a plane, so its field is the one that the middle would have without the faces' distortions. These ideal interfaces miss our marks against measured ones, which are rough, oxidised and full of defects. Our 52 barriers with HSE06's edges are a mean of 0.6 eV (28%) off, counting three that we couldn't calculate as wholly wrong, and their changes between electrodes 0.47 eV (94%), with 71% of signs right. In GaN the Fermi level always came out too near the valence band, by up to 1.2 eV. In our own tests, HSE06 in the whole stack differed from its edges alone by a mean of 0.15 eV, and by up to 0.7 (25%). An electrode twice as thick moved two stacks' barriers by up to 0.07 eV (3%), and Quantum ESPRESSO matched VASP's PBEsol barriers to a mean of 0.01 eV (under 1%). Faces of nearly the same energy can have very different barriers, and the search can miss a lower one. Between HfO₂, Hf₀.₅Zr₀.₅O₂ and ZrO₂ on one electrode, beyond the usual shift between those films, 30% of the barriers differed by over 0.25 eV (14% of their mean), and the worst by 2.5 eV, which can reverse the change on switching. So such a difference may come from the face that was found, and not from the film or electrode."], "members": [{"member": "6 cation planes", "r²SCAN+rVV10": 2.06, "PBEsol": 1.79, "LDA": 1.74, "RPBE": 1.85, "TASK": 2.45}, {"member": "8 cation planes", "r²SCAN+rVV10": 2.07, "PBEsol": 1.79, "LDA": 1.75, "RPBE": 1.86, "TASK": 2.46}, {"member": "10 cation planes", "r²SCAN+rVV10": 2.07, "PBEsol": 1.8, "LDA": 1.76, "RPBE": 1.87, "TASK": 2.47}], "agreement": {"margin": 0.05, "all methods": {"on_each_member's_sign": {"agree": 3, "disagree": 0}, "on_each_pair's_order": {"agree": 0, "disagree": 0, "too_close_to_tell": 3}}, "PBEsol against r²SCAN+rVV10": {"on_each_member's_sign": {"agree": 3, "disagree": 0}, "on_each_pair's_order": {"agree": 0, "disagree": 0, "too_close_to_tell": 3}, "mean_difference": -0.273, "mean_absolute_difference_as_percent_of_the_mean_size": 13.2, "mean_absolute_difference_in_changes_between_members_as_percent_of_their_mean_size": null}, "LDA against r²SCAN+rVV10": {"on_each_member's_sign": {"agree": 3, "disagree": 0}, "on_each_pair's_order": {"agree": 0, "disagree": 0, "too_close_to_tell": 3}, "mean_difference": -0.317, "mean_absolute_difference_as_percent_of_the_mean_size": 15.3, "mean_absolute_difference_in_changes_between_members_as_percent_of_their_mean_size": null}, "RPBE against r²SCAN+rVV10": {"on_each_member's_sign": {"agree": 3, "disagree": 0}, "on_each_pair's_order": {"agree": 0, "disagree": 0, "too_close_to_tell": 3}, "mean_difference": -0.207, "mean_absolute_difference_as_percent_of_the_mean_size": 10.0, "mean_absolute_difference_in_changes_between_members_as_percent_of_their_mean_size": null}, "TASK against r²SCAN+rVV10": {"on_each_member's_sign": {"agree": 3, "disagree": 0}, "on_each_pair's_order": {"agree": 0, "disagree": 0, "too_close_to_tell": 3}, "mean_difference": 0.393, "mean_absolute_difference_as_percent_of_the_mean_size": 19.0, "mean_absolute_difference_in_changes_between_members_as_percent_of_their_mean_size": null}}}, {"quantity": "the top electrode's electron barrier with the polarisation pointing away from it, less that with it pointing towards it, in eV", "methods_and_checks": ["Each is a shorted, periodic stack at 0 K, relaxed in r²SCAN+rVV10 in VASP from one domain, with interfaces that the learned potential PET-MAD proposed. The other methods are single points on that structure. The electrodes are strained onto the film, by amounts and in cells that can differ between members. An alloy is one ordered arrangement. A stack with an electrode of pure Fe, Co or Ni has collinear spin, and any other has no spin, even if it's magnetic. A barrier is the distance from the Fermi level to the film's band edge, extrapolated to its outermost cations along the straight line of the electrostatic potential at its middle's atoms, whose slope is the field. In a polar (001) fluorite that line is fitted with a tail from each face, which falls to 31% a plane, so its field is the one that the middle would have without the faces' distortions. A cubic electrode on a perovskite starts from one registry in both polarities, and otherwise each polarity has its own lowest interfaces. A change in their bonding can outweigh the imperfect screening, and reverse the sign. The barriers' changes on switching also miss our mark. Eight are a mean of 0.7 eV (130%) from measured ones, which is worse than guessing no change. SrRuO₃'s screening length on BaTiO₃ is 2.1 and 3.4 times two measured ones. An electrode twice as thick moved two stacks' changes by 0.05 eV (14 and 10%). Faces of nearly the same energy can have very different barriers, and the search can miss a lower one. Between HfO₂, Hf₀.₅Zr₀.₅O₂ and ZrO₂ on one electrode, beyond the usual shift between those films, 30% of the barriers differed by over 0.25 eV (14% of their mean), and the worst by 2.5 eV, which can reverse the change on switching. So such a difference may come from the face that was found, and not from the film or electrode."], "members": [{"member": "6 cation planes", "r²SCAN+rVV10": -0.1, "PBEsol": -0.09, "LDA": -0.08, "RPBE": -0.09, "TASK": -0.1}, {"member": "8 cation planes", "r²SCAN+rVV10": -0.11, "PBEsol": -0.1, "LDA": -0.09, "RPBE": -0.1, "TASK": -0.12}, {"member": "10 cation planes", "r²SCAN+rVV10": -0.11, "PBEsol": -0.09, "LDA": -0.09, "RPBE": -0.09, "TASK": -0.11}], "agreement": {"margin": 0.05, "all methods": {"on_each_member's_sign": {"agree": 3, "disagree": 0}, "on_each_pair's_order": {"agree": 0, "disagree": 0, "too_close_to_tell": 3}}, "PBEsol against r²SCAN+rVV10": {"on_each_member's_sign": {"agree": 3, "disagree": 0}, "on_each_pair's_order": {"agree": 0, "disagree": 0, "too_close_to_tell": 3}, "mean_difference": 0.0133, "mean_absolute_difference_as_percent_of_the_mean_size": 12.5, "mean_absolute_difference_in_changes_between_members_as_percent_of_their_mean_size": null}, "LDA against r²SCAN+rVV10": {"on_each_member's_sign": {"agree": 3, "disagree": 0}, "on_each_pair's_order": {"agree": 0, "disagree": 0, "too_close_to_tell": 3}, "mean_difference": 0.02, "mean_absolute_difference_as_percent_of_the_mean_size": 18.8, "mean_absolute_difference_in_changes_between_members_as_percent_of_their_mean_size": null}, "RPBE against r²SCAN+rVV10": {"on_each_member's_sign": {"agree": 3, "disagree": 0}, "on_each_pair's_order": {"agree": 0, "disagree": 0, "too_close_to_tell": 3}, "mean_difference": 0.0133, "mean_absolute_difference_as_percent_of_the_mean_size": 12.5, "mean_absolute_difference_in_changes_between_members_as_percent_of_their_mean_size": null}, "TASK against r²SCAN+rVV10": {"on_each_member's_sign": {"agree": 3, "disagree": 0}, "on_each_pair's_order": {"agree": 0, "disagree": 0, "too_close_to_tell": 3}, "mean_difference": -0.00333, "mean_absolute_difference_as_percent_of_the_mean_size": 3.1, "mean_absolute_difference_in_changes_between_members_as_percent_of_their_mean_size": null}}}, {"quantity": "the top electrode's effective screening length, in Å", "methods_and_checks": ["Each is a shorted, periodic stack at 0 K, relaxed in r²SCAN+rVV10 in VASP from one domain, with interfaces that the learned potential PET-MAD proposed. The other methods are single points on that structure. The electrodes are strained onto the film, by amounts and in cells that can differ between members. An alloy is one ordered arrangement. A stack with an electrode of pure Fe, Co or Ni has collinear spin, and any other has no spin, even if it's magnetic. A barrier is the distance from the Fermi level to the film's band edge, extrapolated to its outermost cations along the straight line of the electrostatic potential at its middle's atoms, whose slope is the field. In a polar (001) fluorite that line is fitted with a tail from each face, which falls to 31% a plane, so its field is the one that the middle would have without the faces' distortions. The effective screening length is ε₀ times the barrier's change on switching, over the displacement field's. A cubic electrode on a perovskite starts from one registry in both polarities, and otherwise each polarity has its own lowest interfaces. A change in their bonding can outweigh the imperfect screening, and reverse the sign. The barriers' changes on switching also miss our mark. Eight are a mean of 0.7 eV (130%) from measured ones, which is worse than guessing no change. SrRuO₃'s screening length on BaTiO₃ is 2.1 and 3.4 times two measured ones. An electrode twice as thick moved two stacks' changes by 0.05 eV (14 and 10%). Faces of nearly the same energy can have very different barriers, and the search can miss a lower one. Between HfO₂, Hf₀.₅Zr₀.₅O₂ and ZrO₂ on one electrode, beyond the usual shift between those films, 30% of the barriers differed by over 0.25 eV (14% of their mean), and the worst by 2.5 eV, which can reverse the change on switching. So such a difference may come from the face that was found, and not from the film or electrode."], "members": [{"member": "6 cation planes", "r²SCAN+rVV10": -0.013}, {"member": "8 cation planes", "r²SCAN+rVV10": -0.015}, {"member": "10 cation planes", "r²SCAN+rVV10": -0.014}]}, {"quantity": "the field along the polarisation, in MV/cm", "methods_and_checks": ["Each is a shorted, periodic stack at 0 K, relaxed in r²SCAN+rVV10 in VASP from one domain, with interfaces that the learned potential PET-MAD proposed. The other methods are single points on that structure. The electrodes are strained onto the film, by amounts and in cells that can differ between members. An alloy is one ordered arrangement. A stack with an electrode of pure Fe, Co or Ni has collinear spin, and any other has no spin, even if it's magnetic. A barrier is the distance from the Fermi level to the film's band edge, extrapolated to its outermost cations along the straight line of the electrostatic potential at its middle's atoms, whose slope is the field. In a polar (001) fluorite that line is fitted with a tail from each face, which falls to 31% a plane, so its field is the one that the middle would have without the faces' distortions. A cubic electrode on a perovskite starts from one registry in both polarities, and otherwise each polarity has its own lowest interfaces. A change in their bonding can outweigh the imperfect screening, and reverse the sign. The barriers' changes on switching also miss our mark. Eight are a mean of 0.7 eV (130%) from measured ones, which is worse than guessing no change. SrRuO₃'s screening length on BaTiO₃ is 2.1 and 3.4 times two measured ones. An electrode twice as thick moved two stacks' changes by 0.05 eV (14 and 10%). Faces of nearly the same energy can have very different barriers, and the search can miss a lower one. Between HfO₂, Hf₀.₅Zr₀.₅O₂ and ZrO₂ on one electrode, beyond the usual shift between those films, 30% of the barriers differed by over 0.25 eV (14% of their mean), and the worst by 2.5 eV, which can reverse the change on switching. So such a difference may come from the face that was found, and not from the film or electrode."], "members": [{"member": "6 cation planes", "r²SCAN+rVV10": 0.68, "PBEsol": 0.61, "LDA": 0.57, "RPBE": 0.61, "TASK": 0.7}, {"member": "8 cation planes", "r²SCAN+rVV10": 0.55, "PBEsol": 0.48, "LDA": 0.45, "RPBE": 0.48, "TASK": 0.57}, {"member": "10 cation planes", "r²SCAN+rVV10": 0.4, "PBEsol": 0.34, "LDA": 0.32, "RPBE": 0.34, "TASK": 0.41}], "agreement": {"margin": 0.3, "all methods": {"on_each_member's_sign": {"agree": 3, "disagree": 0}, "on_each_pair's_order": {"agree": 0, "disagree": 0, "too_close_to_tell": 3}}, "PBEsol against r²SCAN+rVV10": {"on_each_member's_sign": {"agree": 3, "disagree": 0}, "on_each_pair's_order": {"agree": 0, "disagree": 0, "too_close_to_tell": 3}, "mean_difference": -0.0667, "mean_absolute_difference_as_percent_of_the_mean_size": 12.3, "mean_absolute_difference_in_changes_between_members_as_percent_of_their_mean_size": null}, "LDA against r²SCAN+rVV10": {"on_each_member's_sign": {"agree": 3, "disagree": 0}, "on_each_pair's_order": {"agree": 0, "disagree": 0, "too_close_to_tell": 3}, "mean_difference": -0.0967, "mean_absolute_difference_as_percent_of_the_mean_size": 17.8, "mean_absolute_difference_in_changes_between_members_as_percent_of_their_mean_size": null}, "RPBE against r²SCAN+rVV10": {"on_each_member's_sign": {"agree": 3, "disagree": 0}, "on_each_pair's_order": {"agree": 0, "disagree": 0, "too_close_to_tell": 3}, "mean_difference": -0.0667, "mean_absolute_difference_as_percent_of_the_mean_size": 12.3, "mean_absolute_difference_in_changes_between_members_as_percent_of_their_mean_size": null}, "TASK against r²SCAN+rVV10": {"on_each_member's_sign": {"agree": 3, "disagree": 0}, "on_each_pair's_order": {"agree": 0, "disagree": 0, "too_close_to_tell": 3}, "mean_difference": 0.0167, "mean_absolute_difference_as_percent_of_the_mean_size": 3.1, "mean_absolute_difference_in_changes_between_members_as_percent_of_their_mean_size": null}}}]}